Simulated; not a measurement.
{"formula": "Co2B", "space_group": "Pnma", "property": "relaxed structure and formation energy", "method": {"name": "r²SCAN", "program": "dft", "known_error": "On magnetic metals in our tests, it missed measured formation enthalpies by 0.08 eV per atom and volumes by 2% on average. Its competing phases and elements may have used one too. Put on one zero, their energies agreed within 0.13 meV per atom in nine of ten, but about one magnetic run in fifty ended in another state."}, "notes": ["A learned potential took the relaxation's first steps, and DFT finished it. No distortion of lower symmetry was looked for, except any that an order of spins or orbitals brings, so the crystal may be unstable against one.", "The hull is built from a list of measured and predicted phases of these elements, in the same method. Most of those were relaxed by a learned potential and then loosely by DFT, which in a few left the potential's cell as it was.", "In our tests the cohesive energies of 22 transition metals missed by 0.4 eV per atom on average, and a compound carries its elements' errors in proportion.", "The states at the Fermi level are averaged over about 0.1 eV.", "A label such as Co1 counts that element's sites, in the structure's order.", "r²SCAN puts the magnetic metals Cr, Fe and Co too low in energy beside many of their compounds, so one that has been made can seem unstable, most of all where that element is among its competing phases. In our tests, the formation energies of CoSb, Co₂P, Zr₂Co, HfCo₂, FeGe, FeSi and Cr₃Si lay about 0.1 to 0.2 eV per atom above measured ones, but those of Pt's alloys with Cr or Fe (CrPt₃, FePt, FePt₃ and Fe₃Pt) lay about as far below.", "r²SCAN can give a metal moments that are too large, or that the real one lacks, and can choose the wrong order."], "values": {"formation_energy_eV_per_atom": -0.087, "energy_above_hull_meV_per_atom": 104, "cohesive_energy_eV_per_atom": 5.3, "band_gap_eV": 0.0, "states_at_fermi_level_per_eV_per_atom": 0.83, "unenhanced_sommerfeld_coefficient_mJ_per_K2_per_mol_of_atoms": 1.95, "density_g_per_cm3": 8.2, "volume_Å3_per_atom": 8.68, "magnetic_order": "ferromagnetic", "kind_of_order_is_decided_in_this_method": true, "net_moment_μB_per_formula_unit": 2.15, "dimensions_of_bonding": 3, "is_polar": false, "nearest_neighbours_Å": {"Co–B": 2.03}, "neighbours": {"Co1": "5 B (1 at 2.13, 2 at 2.20 and 2 at 2.40 Å) and 10 Co at 2.41 to 2.75 Å", "Co2": "4 B (1 at 2.03, 2 at 2.05 and 1 at 2.06 Å) and 8 Co at 2.39 to 2.50 Å [CoB₄ tetrahedron, angles 97 to 117°]", "B": "9 Co at 2.03 to 2.40 Å"}, "lowest_mixture_of_other_formulas": [{"formula": "CoB", "space_group": "Pnma", "share_of_atoms": 0.667, "formation_energy_eV_per_atom": -0.287, "structure_is_from": "the Materials Project"}, {"formula": "Co", "share_of_atoms": 0.333}], "energy_above_that_mixture_meV_per_atom": 104}, "measured": ["Measured on Co2B (I4/mcm): Sommerfeld coefficient 4.467 mJ/(K²·mol of atoms).", "Measured on Co2B (I4/mcm): band gap 0 eV (a metal, no gap).", "Measured on Co2B (I4/mcm): density 8100 kg/m³.", "Measured on Co2B (I4/mcm): saturation moment per atom 0.507 μB (printed per 3d atom).", "Measured on Co2B (Al2Cu type, I4/mcm): saturation moment per atom 0.507 μB (bulk magnetic measurements).", "Measured on Co2B (I4/mcm): volume 8.85 Å³/atom (diffraction)."], "structure": {"cell": {"a": 5.15, "b": 3.302, "c": 6.127}, "sites": [["Co", "4c", 0.02, 0.25, 0.1723], ["Co", "4c", 0.1489, 0.25, 0.5659], ["B", "4c", 0.2534, 0.25, 0.8847]], "relaxed_in": "r²SCAN", "before_relaxation": {"source": "a calculated one from the Alexandria database", "space_group": "Pnma", "cell": {"a": 5.219, "b": 3.303, "c": 6.118}, "sites": [["Co", "4c", 0.0204, 0.25, 0.1678], ["Co", "4c", 0.1462, 0.25, 0.5682], ["B", "4c", 0.2535, 0.25, 0.8854]]}}, "notes_on_the_results": {"notes": ["The formation energy is relative to ferromagnetic fcc Co (lower in r²SCAN than its usual form) and α-rhombohedral B.", "Another structure of this formula, a measured one (COD 1511063) in space group I4/mcm, lies 95 meV per atom below the crystal. That structure has a formation energy of −0.182 eV per atom and 8.6 Å³ per atom, and is listed with 6 atoms in its primitive cell. On its own mesh of k-points, that structure's gap is zero in r²SCAN."]}, "run_times": {"relaxation_and_ground_state": ["The learned potential PET-OMat, first guess at the structure, which DFT may not use (12 atoms): 9 s on 4 vCPUs (Intel Xeon).", "r²SCAN single point, 5 runs (12 atoms): from 10 s (420 k-points, light settings) to 31 s (420 k-points, spin-polarised, light settings) on 4 vCPUs (AMD EPYC), summing to 93 s.", "r²SCAN single point, 9 runs (spin-polarised): from 8 s (12 atoms, 480 k-points, light settings) to 42 s (24 atoms, 420 k-points) on 16 vCPUs (AMD EPYC), summing to 2.8 min.", "r²SCAN relaxation, 3 runs (spin-polarised): from 11 s (12 atoms, 360 k-points, 7 steps) to 47 s (24 atoms, 192 k-points, 6 steps) on 16 vCPUs (AMD EPYC), summing to 81 s.", "r²SCAN single point, 3 runs (12 atoms, 420 k-points, spin-polarised, light settings): 71 s to 2.8 min each on 4 vCPUs (AMD EPYC), summing to 6.7 min.", "r²SCAN single point, 2 runs (spin-polarised, light settings): 65 s (24 atoms, 252 k-points) and 2.0 min (12 atoms, 420 k-points) on 16 vCPUs (AMD EPYC).", "r²SCAN single point, 3 runs (24 atoms, spin-polarised, light settings): from 4.1 min to 4.2 min (both of those: 240 k-points) on 32 vCPUs (AMD EPYC), summing to 12 min.", "r²SCAN relaxation (12 atoms, 360 k-points, spin-polarised, 9 steps): 6.5 min on 16 vCPUs (AMD EPYC).", "r²SCAN single point with band energies (12 atoms, 840 k-points, bands at 348 k-points, spin-polarised): 21 s on 16 vCPUs (AMD EPYC).", "Together these used 11 vCPU-hours."]}}